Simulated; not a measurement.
{"step": "MoF6* + AlH2* → MoF5* + AlH2F*", "face": "Mo(110)", "about": "Part of a network of reactions for the thermal atomic layer deposition of Mo on itself. The slab was cut from the crystal at rev-vdW-DF2's lattice (a = 3.149 Å), and is 6.7 Å thick, with its lowest 50% of atoms held. In rev-vdW-DF2's tests of this slab with Cl, CO and an adatom, a finer k-mesh than the energies' moved an energy of adsorption by up to 0.03 eV (1.5%), a wider cell (where the site was the same) by 0.02 eV (0.8%), and more held layers by 0.02 eV (0.9%), where the percentages are of those energies' mean size. ", "method": "Plane-wave PAW DFT in our DFT code. rev-vdW-DF2 made the structures and vibrations, from starts that learned potentials proposed, and r²SCAN+rVV10, optB88-vdW and RPBE are single points on those structures. optB88-vdW is close kin to rev-vdW-DF2, so their agreement shows little, and RPBE has no dispersion, so it binds large fragments too weakly. A star marks what is adsorbed. Each fragment is alone in its cell on a clean face, where a film that grows is crowded and rough. Energies are electronic, with no zero-point energy unless they say so. The slab is Mo64, with its lowest 32 atoms held, in a cell of 1.12 nm² by 25 Å, with a dipole correction. Its k-mesh is 2×2 shifted for structures and 3×3 for energies, which are extrapolated from a Gaussian smearing of 0.2 eV. Each energy had a search for lower electronic states. rev-vdW-DF2's also tested for a magnet, and the other methods have spin only where it found one. Wavenumbers are with the slab held still, so by the reduced mass the stretch of a bond to one of its atoms is too low, by up to about half where that atom is much the lighter. Reactants and products are each at their lowest found, and apart, from runs that aren't among those timed here. For a metal complex that any cycle doses, a whole silane, H2, O2, O3 and N2O, that is only among the forms in which it lands from the gas. Atoms count as bonded within 1.22 times the sum of their covalent radii plus 0.1 Å, and hollows of different stacking aren't told apart.", "search": "The learned potential PET-MAD began 36 scans and 80 guesses with the bonds half made, and refined the lowest. Another learned potential climbed from 32 copies of the lowest tops. DFT tried 2 of the lowest paths, and a lower one may exist. Moves between sites and conformers are taken to be faster than the step. One calculator jumped between all these structures, which is the likely cause of any warning on its trajectory's energy.", "known_errors": ["Against 15 barriers of small molecules on Ru, Rh, Ir and NiAl, derived from measurements (three are those of functionals that match molecular beams, one of them RPBE), the mean absolute error was 0.41 eV (46% of the mean size) in rev-vdW-DF2, 0.50 (55%) in r²SCAN+rVV10, 0.35 (39%) in optB88-vdW and 0.16 (18%) in RPBE. On average rev-vdW-DF2 put the 7 from the gas 0.56 eV (77%) too low, the 5 splittings on the surface 0.29 eV (31%) too low and the 3 recombinations 0.28 eV (22%) too high. In rev-vdW-DF2, 29 differences between them of over 0.2 eV (0.87 on average) were 58% off, and 86% had the right sign. So rev-vdW-DF2 missed our pass mark (0.2 eV and 25%, with differences under 50% off and 85% right in sign). RPBE met it. Trends between faces are barely tested. No measured case had a halogen, a precursor or a large ligand, or was on Mo or a silicide.", "In all 26 whole reactions that were checked against tabulated enthalpies (of metal halides, carbonyls and RuO₄), all four methods put the way from the gaseous precursor to the film too far uphill, by a mean 1.6 to 1.9 eV a molecule (47% to 57% of the mean size). Their spread doesn't show this error, and how it's shared among the steps is unknown.", "A random 162 steps were searched again on PET-MAD alone, about three times as hard and from another seed. In rev-vdW-DF2 its top was over 0.1 eV lower (about 14% of a typical barrier) in 24, and that much higher in 11. Only 10 of the lower ones were converged saddles that lead to the products, and those were at most 0.5 eV lower.", "As a test of the program alone, VASP made r²SCAN+rVV10 single points on the same structures for 1099 steps of smaller fragments without spin. Its barriers differed from our DFT code's by a mean 0.004 eV (0.6% of their mean size), and by at most 0.03."], "outcome": "On the lowest proposed path DFT couldn't converge this step's saddle, so the barrier is only an estimate, which may be too high or too low. The top is no stationary point: DFT relaxed it with its reacting coordinates held where PET-MAD's path was highest, and with springs on any other bond within the adsorbate that was about to part. ", "reaction_energy_eV": {"rev-vdW-DF2": -2.69, "r²SCAN+rVV10": -2.71, "optB88-vdW": -2.59, "RPBE": -2.59, "range": "0.12 eV, 5% of their mean size (0.12 eV without RPBE)", "signs": "agree"}, "in_rev-vdW-DF2": {"apart": {"MoF6*": "Mo to 2 Mo; F to 1 Mo (×4)", "AlH2*": "Al to 4 Mo; H to 1 Mo", "AlH2F*": "Al to 3 Mo; H to 1 Mo (×2)", "MoF5*": "Mo to 4 Mo; F to 1 Mo (×4)"}, "at_the_top": {"bonds_to_the_slab_Å": {"F3–Mo(s)": [2.2, 2.31], "F5–Mo(s)": [2.07], "F7–Mo(s)": [2.17], "Al8–Mo(s)": [2.62, 2.7, 2.87, 3.09], "H10–Mo(s)": [1.91, 2.07]}, "own_bonds_Å": {"Mo1–F2": 1.86, "Mo1–F3": 2.33, "Mo1–F4": 1.87, "Mo1–F5": 2.11, "Mo1–F6": 1.85, "Mo1–F7": 1.99, "Al8–H9": 1.58, "Al8–H10": 1.89}, "bader_charge_e": -1.21, "bader_charges_e": {"Mo1": 2.47, "F2": -0.56, "F3": -0.75, "F4": -0.59, "F5": -0.71, "F6": -0.58, "F7": -0.69, "Al8": 1.45}, "work_function_eV": {"clean": 4.84, "with_it": 5.67}, "d_band_centre_of_the_bonded_atoms_when_clean_eV": -0.21, "moment_of_the_cell_μB": 1.74, "largest_move_of_a_slab_atom_Å": 0.17, "wavenumbers_cm-1": "28 45 62 78 90 102 108 131 154 160 167 198 208 218 225 273 283 284 320 364 396 410 437 617 645 664 680 742 1293 1895", "structure_Å": "Mo1 0.00 0.00 3.42; F2 -1.39 -0.18 4.65; F3 1.70 -0.12 1.84; F4 1.10 -1.15 4.41; F5 -1.38 1.04 2.21; F6 0.77 1.67 3.64; F7 -0.58 -1.44 2.18; Al8 3.85 -2.45 2.10; H9 3.77 -2.41 3.68; H10 2.15 -2.94 1.41; Mo(s) 2.13 -1.36 0.07; Mo(s) 1.18 1.21 0.02; Mo(s) -1.60 1.23 0.16; Mo(s) -0.72 -1.42 0.02; Mo(s) 2.98 -3.95 0.03; Mo(s) 4.85 -1.33 -0.04; Mo(s) 5.68 -3.92 0.08"}}, "notes": ["MoF6* is taken as it lands from the gas, with no full bond from its Mo to the slab. A form with one may be much lower, and may be the one in which it lands on another face."], "run_times": ["a search for a fragment's poses with the learned potential PET-MAD (71 atoms): 204 s on 16 vCPUs (AMD EPYC).", "a search for a step's saddles with the learned potential PET-MAD (74 atoms): 2,693 s on 16 vCPUs (AMD EPYC).", "rev-vdW-DF2 search for a saddle and its ends in our DFT code, with the learned potential PET-MAD choosing the steps (74 atoms): 4,114 s on 16 vCPUs (AMD EPYC).", "rev-vdW-DF2 relaxation of a slab in our DFT code (64 atoms): 29 s on 16 vCPUs (AMD EPYC).", "rev-vdW-DF2 single point on a slab in our DFT code, with a search for lower electronic states, 3 runs (64 to 74 atoms): 20 to 420 s each on 16 vCPUs (AMD EPYC).", "r²SCAN+rVV10 single point on a slab in our DFT code, with a search for lower electronic states, 2 runs (64 to 74 atoms): 166 to 1,485 s each on 16 vCPUs (AMD EPYC, Intel Xeon).", "optB88-vdW single point on a slab in our DFT code, with a search for lower electronic states, 2 runs (64 to 74 atoms): 41 to 467 s each on 16 vCPUs (AMD EPYC).", "RPBE single point on a slab in our DFT code, with a search for lower electronic states, 2 runs (64 to 74 atoms): 45 to 223 s each on 16 vCPUs (AMD EPYC).", "searches for saddles and their ends with a learned potential, and not DFT (74 atoms): 38 s on one shared H100.", "rev-vdW-DF2 force constants of an adsorbate by finite differences in our DFT code, 2 runs (74 atoms): 866 to 2,259 s each on 16 vCPUs (AMD EPYC, Intel Xeon)."]}